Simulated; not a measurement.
{"formula": "RbKSc2S4", "space_group": "P-6m2", "property": "refractive index and optical absorption", "method": {"name": "r²SCAN by independent particles, moved to HSE06's gap, without excitons, local fields, phonons or spin–orbit coupling", "program": "dft", "known_error": "In our tests on 54 crystals with direct gaps over 1.2 eV, it missed the refractive index measured below the gap by 3% on average, while Abbe numbers were about a quarter too high, and absorption near the edge was often only half the measured."}, "notes": ["The onsets share the error of HSE06's gap. In our tests on 150 semiconductors to which it gave 1 to 4 eV, HSE06 missed the measured gap by 0.3 eV on average, and was up to about 1 eV too narrow in ionic ones.", "The remaining notes are on the crystal's structure and ground state.", "The gap in r²SCAN is typically 20 to 30% too narrow, by our tests."], "structure": {"cell": {"a": 3.835, "c": 14.861}, "sites": [["Rb", "1a", 0, 0, 0], ["K", "1d", "1/3", "2/3", 0.5], ["Sc", "2i", "2/3", "1/3", 0.2556], ["S", "2g", 0, 0, 0.3497], ["S", "2h", "1/3", "2/3", 0.1617]], "relaxed_in": "r²SCAN", "starting_structure": "a calculated one from the Open Quantum Materials Database"}, "values": {"refractive_index_at_long_wavelengths": 2.24, "electronic_permittivity": 5.03, "refractive_index_at_589_nm": 2.37, "refractive_index_at_589_nm_by_polarisation": {"across c": 2.42, "along c": 2.25}, "birefringence_at_long_wavelengths": 0.126, "birefringence_at_589_nm": 0.168, "abbe_number": 13, "onset_of_direct_absorption_at_1_per_μm_eV": 3.71, "onset_above_band_gap_eV": 0.87, "onset_of_direct_absorption_at_10_per_μm_eV": 3.74, "direct_absorption_at_589_nm_per_μm": 0, "efficiency_of_an_ideal_solar_cell_0.5_μm_thick_by_direct_absorption_percent": 0.4}, "ground_state": {"method": "r²SCAN", "program": "dft", "energy_above_hull_meV_per_atom": 1, "magnetic_order": "none"}, "notes_on_the_results": {"notes": ["Every transition is moved up by 0.81 eV, which makes the least direct gap 3.71 eV, as in HSE06. The band gap in HSE06 is 2.84 eV, and without phonons nothing is absorbed between the two.", "The transition across r²SCAN's least direct gap, at Γ, is allowed: its Kane energy 2|p|²/m is 1.99 eV, as a mean over polarisations (3.0 across c and 0.05 along c). Several states lie at each end, and the Kane energy is summed over those at one end.", "The polarisations' onsets lie close together: their spread, from where one reaches 1 per μm to where all do, is 0.02 eV.", "Up to 11 eV, the mean ε₂, smoothed by 0.1 eV, has peaks of 7.8 at 4.2 eV, 8.4 at 5.9 eV and 4.8 at 9.0 eV.", "Sunlight (AM1.5G) offers 2.8 mA/cm² above the band gap of 2.84 eV, of which a film 500 nm thick on a mirror, with no reflection at its front, absorbs 0.2 by direct transitions. With only the radiative loss of a perfect absorber with that gap, a film's efficiency would be 0.4%. With so indirect a gap a real film also absorbs with a phonon's help, as silicon does, and could be far more efficient."]}, "run_times": {"this_property": ["HSE06 single point with band energies (8 atoms, 72 k-points, bands at 1 k-point): 13 s on 16 vCPUs (Intel Xeon).", "r²SCAN single point with independent-particle optics (8 atoms, 128 k-points, 78 bands, k·p interpolation between the k-points): 26 s on 4 vCPUs (Intel Xeon).", "r²SCAN single point with independent-particle optics (8 atoms, 128 k-points, 1 k-point for the optics, 27 empty bands): 11 s on 4 vCPUs (Intel Xeon).", "Together these used 5.9 vCPU-minutes."]}}